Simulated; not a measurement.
{"formula": "Sr2CaAlO4F", "space_group": "Fmmm", "property": "band gap under pressure", "method": {"name": "r²SCAN, from cells of slightly less and more volume with the shape and atoms relaxed, at 0 K", "program": "dft", "known_error": "In our tests of r²SCAN on nine mostly stiff crystals without moments, the gap's dE/d ln V was on average 1.0 eV from the measured one and its dE/dP 7 meV per GPa, though a soft crystal's error per GPa can be many times that."}, "notes": ["The remaining notes are on the crystal's structure and ground state.", "The gap in r²SCAN is typically 20 to 30% too narrow, by our tests."], "caution": "Some of these results are doubtful; see the notes after them.", "values": {"gap_slope_with_pressure_meV_per_GPa": 85.9, "gap_slope_with_log_volume_eV": -9.07, "least_direct_gap_slope_with_log_volume_eV": null, "hydrostatic_bulk_modulus_GPa": 106}, "structure": {"cell": {"a": 9.25, "b": 9.504, "c": 10.973}, "sites": [["Sr", "8f", 0.25, 0.25, 0.25], ["Sr", "8h", 0, 0.1674, 0], ["Ca", "8g", 0.3316, 0, 0], ["Al", "8i", 0, 0, 0.2496], ["O", "16m", 0, 0.1404, 0.3543], ["O", "16n", 0.1475, 0, 0.1455], ["F", "8e", 0.25, 0.25, 0]], "relaxed_in": "r²SCAN", "starting_structure": "a calculated one from the Materials Project"}, "ground_state": {"method": "r²SCAN", "program": "dft", "energy_above_hull_meV_per_atom": 15, "band_gap_eV": 5.25, "magnetic_order": "none"}, "notes_on_the_results": {"notes": ["With 2% less and more volume (steps of 0.02 in ln V), and the shape and atoms relaxed, the pressure changes by +2.20 and −2.02 GPa, which is a bulk modulus of 106 GPa. Each 1% of volume changes a by 0.37%, b by 0.38% and c by 0.25%.", "The r²SCAN gap changes by +182 meV when squeezed and by −181 meV when stretched, so dE/d ln V is −9.07 eV and dE/dP is 85.9 meV per GPa.", "The least direct gap changes by +52 meV when squeezed and by −93 meV when stretched. Those make no single slope. The squeezed side alone gives a dE/d ln V of −2.62 eV and the stretched side −4.65, and neither counts as a result."]}, "run_times": {"this_property": ["r²SCAN relaxation in a fixed cell, 6 runs (18 atoms, 6×6×6 k-mesh): from 12 s (2 steps) to 24 s (5 steps) on 16 vCPUs (AMD EPYC), summing to 98 s.", "r²SCAN single point with band energies, 2 runs (18 atoms, 4×4×4 k-mesh, bands at 42 k-points): 7 to 8 s each on 16 vCPUs (AMD EPYC).", "r²SCAN single point with band energies (18 atoms, 36 k-points, bands at 42 k-points): 18 s on 4 vCPUs (AMD EPYC).", "Together these used 31 vCPU-minutes."]}}